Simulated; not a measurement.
{"formula": "TbB3O6", "space_group": "Pbcn", "property": "lattice thermal conductivity", "of": {"temperature_K": 600}, "method": {"name": "the phonons' Boltzmann equation with three-phonon, four-phonon and isotope scattering, and wave-like tunnelling between branches, on forces from r²SCAN", "program": "Our DFT code, phono3py 4.13 and FourPhonon 1.3, with our own scripts for the force constants", "known_error": "In our test of r²SCAN near 300 K on 44 crystals that are bonded in three dimensions, it lay typically 13% above single crystals' measured values and 50% above polycrystals', and one in ten was off by a factor of 2."}, "notes": ["The crystal is taken as perfectly ordered, and any mixing of its elements on one kind of site, as in a solid solution, would usually lower the conductivity, and greatly if their masses differ widely.", "The conductivity is a mean over directions, for the perfect lattice as it is at 0 K, whether or not that survives to this temperature.", "The force constants were fitted to the forces in 36 randomly displaced supercells, with Born charges found by perturbation theory in our DFT code with r²SCAN.", "The strongest bonds set the cubic forces' share, which says little of a loosely held atom.", "The carriers' medians are weighted by the heat that each mode carries, and that of the free path needn't be the product of the other two. These medians follow whichever modes still carry the heat, so more scattering can raise them.", "The carriers' speed along a direction is only its part that way, and the figures that name no direction are of the mean.", "Branches are counted from the lowest at each wavevector.", "The phonons' mesh has 125 wavevectors, and a listed mode's share of the heat is that of all its equivalent wavevectors together. The modes nearest Γ also stand for the longer waves that the mesh misses, so their shares, and those of the lowest frequencies, depend on the mesh.", "Tunnelling between branches is in the conductivity, and is left out of the shares of the heat and of the medians.", "The 4f levels of Tb, which scatter phonons and hold heat in a real crystal, are left out.", "An element's sites are numbered in the order in which the structure lists them.", "Wavevectors q are in the reciprocal axes of the conventional cell.", "Our tests of these vibrations against measurement had no crystal with a partly filled 4f shell in the core.", "The remaining notes are on the crystal's structure and ground state.", "A real form can lie above another if it is made at high pressure or temperature. DFT can also misrank two forms, as r²SCAN puts rutile above anatase, and hcp Co above bcc.", "Tb is calculated as trivalent, with its 4f electrons held in the core, so their moment and levels are left out. Its PAW file is pslibrary's, regenerated with an added f projector that was set by agreement with VASP.", "Tb's filled 4f level can really lie above the anions' bands, and narrow the gap greatly.", "The gap in r²SCAN is usually too narrow, unless a real 4f level lies inside it."], "caution": "The crystal's structure or ground state is in some doubt; see the notes after the results.", "structure": {"cell": {"a": 8.268, "b": 6.089, "c": 7.761}, "sites": [["Tb", "4c", 0, 0.0091, 0.25], ["B", "4c", 0, 0.5118, 0.25], ["B", "8d", 0.1841, 0.3829, 0.5061], ["O", "8d", 0.0811, 0.3586, 0.3663], ["O", "8d", 0.1162, 0.3398, 0.6679], ["O", "8d", 0.1607, 0.0605, 0.9933]], "relaxed_in": "r²SCAN", "starting_structure": "a calculated one from the Materials Project"}, "values": {"conductivity_W_per_m_K": 3.5, "conductivity_by_axis_W_per_m_K": {"a": 2.1, "b": 2.4, "c": 6.0}, "isotopically_pure_conductivity_W_per_m_K": 3.6, "conductivity_in_100_nm_grains_W_per_m_K": 3.2, "conductivity_by_axis_within_one_100_nm_grain_W_per_m_K": {"a": 1.9, "b": 2.0, "c": 5.6}, "frequency_below_which_heat_is_carried_in_100_nm_grains_cm-1": {"50%": 112, "90%": 854}, "percent_of_heat_by_the_lowest_three_branches_in_100_nm_grains": 33, "lattice_thermal_diffusivity_mm2_per_s": 1.0, "isochoric_heat_capacity_MJ_per_m3_K": 3.43, "heat_carriers": {"median_free_path_nm": 4.6, "median_speed_km_per_s": 3.1, "median_lifetime_ps": 2.0, "percent_of_heat_capacity_that_carries_half_the_heat": 2.5}, "heat_carriers_along_the_best_direction": {"median_speed_km_per_s": 2.9, "median_lifetime_ps": 0.65, "percent_of_heat_capacity_that_carries_half_the_heat": 3.6}, "heat_carriers_along_the_worst_direction": {"median_speed_km_per_s": 2.2, "median_lifetime_ps": 3.4, "percent_of_heat_capacity_that_carries_half_the_heat": 0.36}, "frequency_below_which_heat_is_carried_cm-1": {"50%": 94, "90%": 852}, "percent_of_heat_by_frequency_cm-1": {"0 to 200": 65, "200 to 400": 9, "400 to 600": 6, "600 to 800": 9, "800 to 1000": 6, "1000 to 1200": 1, "over 1200": 4}, "percent_of_heat_by_branch": {"1": 16, "2": 15, "3": 6, "4": 10, "5": 5, "6": 2, "7 to 120": 47}, "modes_that_carry_the_most_heat": [{"branch": 4, "at": "q = (0, 1/5, 0)", "equivalent_wavevectors": 2, "frequency_cm-1": 71, "speed_km_per_s": 6.0, "lifetime_ps": 7.6, "percent_of_heat": 4.0}, {"branch": 2, "at": "q = (1/5, 0, 1/5)", "equivalent_wavevectors": 4, "frequency_cm-1": 44, "speed_km_per_s": 3.3, "lifetime_ps": 13, "percent_of_heat": 2.6}, {"branch": 4, "at": "q = (1/5, 1/5, 0)", "equivalent_wavevectors": 4, "frequency_cm-1": 78, "speed_km_per_s": 5.2, "lifetime_ps": 3.9, "percent_of_heat": 2.3}, {"branch": 1, "at": "q = (1/5, 1/5, 1/5)", "equivalent_wavevectors": 8, "frequency_cm-1": 52, "speed_km_per_s": 2.9, "lifetime_ps": 6.6, "percent_of_heat": 2.1}, {"branch": 1, "at": "q = (0, 1/5, 1/5)", "equivalent_wavevectors": 4, "frequency_cm-1": 51, "speed_km_per_s": 4.0, "lifetime_ps": 5.8, "percent_of_heat": 2.1}, {"branch": 1, "at": "q = (1/5, 0, 0)", "equivalent_wavevectors": 2, "frequency_cm-1": 20, "speed_km_per_s": 2.5, "lifetime_ps": 33, "percent_of_heat": 2.0}, {"branch": 2, "at": "q = (0, 0, 1/5)", "equivalent_wavevectors": 2, "frequency_cm-1": 44, "speed_km_per_s": 4.7, "lifetime_ps": 7.4, "percent_of_heat": 1.7}, {"branch": 2, "at": "q = (1/5, 1/5, 1/5)", "equivalent_wavevectors": 8, "frequency_cm-1": 66, "speed_km_per_s": 3.5, "lifetime_ps": 3.8, "percent_of_heat": 1.7}], "heat_capacity_weighted_anharmonic_linewidth_percent_of_frequency": 3.4, "cubic_forces_at_classical_thermal_displacements_percent_of_harmonic": 17, "four_phonon_percent_of_heat_carrying_phonons_scattering": 14, "tunnelling_percent_of_conductivity": 23}, "ground_state": {"method": "r²SCAN", "program": "our DFT code", "energy_above_hull_meV_per_atom": 26, "magnetic_order_without_4f_moments": "none"}, "notes_on_the_results": {"notes": ["The conductivity would be 13% higher without four-phonon scattering, and unchanged in the relaxation-time approximation.", "Our own correction for the longest sound waves, which phono3py's mesh samples poorly, gives 10% of the conductivity.", "The grains' walls are taken to scatter every phonon. The conductivity in grains includes 0.82 W/(m K) of tunnelling, which was calculated again with the walls' scattering added to the modes' widths. The values by axis within one grain include tunnelling.", "Tunnelling isn't calculated again for the mean values without four-phonon scattering and with one isotope of each element, but is held at 0.81 W/(m K).", "By the fitted force constants, the lowest optical mode at Γ is 28 cm⁻¹, moving the atoms mostly along a, with 70% of its kinetic energy on Tb and 26% on O (12% on O3); and the lowest mode of the waves that double the cell, at q = (1/2, 0, 0), is 48 cm⁻¹, moving the atoms mostly along b, with 60% of its kinetic energy on Tb and 32% on O (11% on O3 and 11% on O2). Under 40 cm⁻¹ the fit can be off by tens of cm⁻¹, and can hide a weak instability. A mode can be low because its atoms are heavy, so these shares needn't show which atom is held most loosely.", "A separate calculation of its harmonic spectrum, by frozen waves, found no imaginary mode at its own wavevectors.", "The remaining notes are on the crystal's structure and ground state.", "The crystal lies 26 meV per atom above another structure of this formula, one from the Materials Project in space group Pnma."]}, "run_times": {"this_property": ["Drawing of randomly displaced supercells: 3 s on 4 vCPUs (AMD EPYC).", "Our DFT code, r²SCAN single point, 40 runs: from 7 s (160 atoms, 2 k-points) to 60 s (200 atoms, 2×2×2 k-mesh) on 16 vCPUs, summing to 17 min.", "Our DFT code, r²SCAN DFPT permittivity and Born charges with their ground state (40 atoms, 24 k-points): 3.5 min on 16 vCPUs (Intel Xeon).", "phono3py and FourPhonon, phonon Boltzmann transport with three-phonon scattering and randomly sampled four-phonon processes, after a fit of force constants to given forces (40 atoms, 125 three-phonon q-points): 8.4 min on 16 vCPUs (AMD EPYC).", "Together these used 7.7 vCPU-hours."]}}